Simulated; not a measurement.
{"formula": "Ga3AlO6", "space_group": "R-3", "property": "point defect", "of": {"defect": "Mg on Al's site"}, "method": {"name": "HSE06 supercell at one k-point, with the atoms relaxed from where r²SCAN left them after a search in PBEsol, and corrected for its size, with r²SCAN's changes of energy in a larger supercell of 220 atoms", "program": "VASP 6.6.1, with our DFT code for the band gap and the permittivities, and pydefect 0.10.1 for the correction", "known_error": "Only two deep acceptors' levels were checked, which were 0.06 and 0.13 eV deeper than measured; it binds localised holes less deeply than our study in r²SCAN, by up to 2 eV in the widest gaps; those tests had no larger supercell and no relaxation in the hybrid."}, "notes": ["Charges from +1 to −1 were calculated, in a supercell of 80 atoms whose images lie 9.9 Å apart. There, at one mean-value k-point, away from Γ, VASP relaxed 16 defect structures with PBEsol, and then, with r²SCAN, the best at each charge that the defect held. A relaxation stops, often at its first step in the second functional, once it is predicted to gain under 4 meV more in the first or 8 meV in the second, and that gain is counted. One that runs out of steps may have up to 50 meV left. The size correction (after Kumagai and Oba) uses a static permittivity of 11.5 to 16.3 by axis.", "This Mg has no valence electron left to give once the defect's charge is −1, so at +1 the further holes are on the host's atoms. Only the nearest neighbours are listed, so longer bonds may be left out.", "The remaining notes are on the crystal's structure and ground state.", "The gap in r²SCAN is typically 20 to 30% too narrow, by our tests."], "caution": "Some of these results are doubtful; see the notes after them.", "values": {"host_band_gap_eV": 5.29, "stable_charges": [1, -1], "further_charges_may_be_stable": true, "transition_levels": [{"charges": "+1/-1", "above_valence_band_eV": 0.76, "below_conduction_band_eV": 4.53}]}, "structure": {"cell": {"a": 4.929, "c": 26.675}, "sites": [["Ga", "6c", 0, 0, 0.0737], ["Ga", "6c", 0, 0, 0.1784], ["Ga", "6c", 0, 0, 0.3213], ["Al", "6c", 0, 0, 0.4258], ["O", "18f", 0.001, 0.2994, 0.3759], ["O", "18f", 0.0109, 0.6955, 0.1246]], "relaxed_in": "r²SCAN", "starting_structure": "an ordered model of a disordered alloy, made by putting other elements into a structure from the Materials Project or the Crystallography Open Database and relaxing it with the learned potential PET-OMat"}, "ground_state": {"method": "r²SCAN", "program": "our DFT code", "energy_above_hull_meV_per_atom": 21, "magnetic_order": "none"}, "notes_on_the_results": {"notes": ["VASP then relaxed the perfect cell and three of the defect's structures in HSE06, on the same lattice. The perfect cell's atoms hardly moved. The valence-band top is the perfect cell's highest level, moved by r²SCAN's step from its k-point to the true top. The gap of 5.29 eV is HSE06's by our DFT code on r²SCAN's structure, plus the 0.01 eV by which relaxing widened it at the cell's k-point.", "With r²SCAN, VASP also relaxed the states that are stable or nearly so in a larger supercell, of 220 atoms whose images lie 13.0 Å apart, and corrected them likewise. That changed their energies by +0.06 eV at +1, +0.01 eV at 0 and −0.02 eV at −1. HSE06 wasn't run in that cell, and its energies at those charges are given the same changes.", "As the Fermi level rises through the gap, the defect's charge goes from +1 to −1. (+1/−1) lies 0.76 eV above the valence-band top and 4.53 eV below the conduction-band bottom. It takes more than one electron at once, but there the charge 0 lies 0.09 eV higher, so near that a negative U isn't shown.", "Counting from the valence-band top, the study from r²SCAN's energies, in HSE06's gap of 5.28 eV on r²SCAN's structure, has (+1/0) unsettled at 0.23 eV; (0/−1) at 1.13 eV. That study's energy at a charge of 0 isn't plain r²SCAN's, whose self-interaction tends to spread a carrier. The trapped hole's energy is taken from its orbital, as calculated in the same structure without that carrier.", "At a charge of −1, it has 6 O at 1.98 to 2.11 Å, where Al had 6 O at 1.87 to 1.99 Å. At a charge of +1, it has 6 O at 1.89 to 2.21 Å, where Al had 6 O at 1.87 to 1.99 Å, and one O atom has moved 0.8 Å off its site, and two O have formed a bond of 1.48 Å.", "The defect's own relaxation in HSE06 gained 0.04 eV at +1, 0.02 eV at 0 and 0.01 eV at −1. With self-interaction taken out, the study in r²SCAN traps a hole 1.13 eV from the valence-band top, at a charge of 0. Methods can differ by half an eV or more on such a carrier, even on one structure.", "The following capture's numbers are only for information, and aren't settled, since one of its two states isn't counted as stable. At a charge of 0 the defect can capture an electron from the conduction-band bottom, which frees 4.62 eV. The atoms then move, by 2.4 amu^½ Å in mass-weighted distance, and give 1.39 eV to phonons, so the emission peaks at 3.23 eV. Of that relaxation, 0.39 eV is the correction for the cell's size, mostly for the ions' polarisation beyond it. The motion and its forces are only those within the cell. By the forces that set off that motion, the phonons' mean energy is 56 meV, and so the Huang–Rhys factor is 25. That makes the band 0.66 eV wide at half its height in the cold, and 0.74 eV at 300 K. The two states' parabolas cross 1.9 eV up, which is the classical barrier to capture without light. Any error in HSE06's gap passes into these energies. This capture is at the level (0/−1), 0.67 eV above the valence-band top and 4.62 eV below the conduction-band bottom. That isn't among the levels above, since the state at a charge of 0 misses being stable by 0.09 eV where it comes nearest. In that state, with one unpaired electron and 69% of the atoms' spin on one O, it has 6 O at 1.97 to 2.08 Å, where Al had 6 O at 1.87 to 1.99 Å.", "HSE06 often makes so wide a gap too narrow, by a few tenths of an eV or, in the widest, by over 2 eV, so levels may lie further from one edge or both than is given, and one just inside the true gap may be missed."]}, "run_times": {"this_property": ["Our DFT code, r²SCAN single point (20 atoms, 50 k-points): 4 s on 4 vCPUs (AMD EPYC).", "Our DFT code, HSE06 single point with band energies (20 atoms, 32 k-points, bands at 2 k-points): 32 s on 16 vCPUs (AMD EPYC).", "Our DFT code, r²SCAN single point with band energies (20 atoms, 108 k-points, bands at 4 k-points): 10 s on 4 vCPUs (AMD EPYC).", "Our DFT code, r²SCAN DFPT Γ-point phonons, permittivity and Born charges with their ground state (20 atoms, 50 k-points, further k-points of its own for the field's response): 22 s on 16 vCPUs (AMD EPYC).", "pydefect, finite-size charge corrections, 28 runs: 2 to 4 s each on 4 vCPUs, summing to 65 s.", "Its runs, timed or not, include those on the perfect crystal, and the semilocal search for the defect's structures."]}}